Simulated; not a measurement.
{"formula": "ScRhIr2B2", "space_group": "Cmmm", "property": "Bader charges", "method": {"name": "r²SCAN, with Bader's analysis of the density", "program": "our DFT code", "known_error": "In our tests on over 100 crystals, our DFT code's and VASP's mean charges of an element differed by 0.01 e in the median, and by about 0.3 e at most, in perchlorates, where our DFT code's match a calculation with all the electrons."}, "notes": ["A Bader charge is not an oxidation state: in a salt it's usually smaller, and in an alloy it also counts how the atoms share the space.", "Our own script averages the atoms' charges, and gives any maximum of the density on a bond between two like atoms of a non-metal or metalloid to those atoms.", "Electrons between the atoms, as in an electride, count as an atom's unless the density has a maximum there.", "The values leave out spin–orbit coupling.", "The remaining notes are on the crystal's structure and ground state.", "r²SCAN can give a metal moments that are too large, or that the real one lacks, and can choose the wrong order."], "caution": "The crystal's structure or ground state is in some doubt; see the notes after the results.", "structure": {"cell": {"a": 5.528, "b": 9.498, "c": 2.912}, "sites": [["Sc", "2a", 0, 0, 0], ["Rh", "2c", 0.5, 0, 0.5], ["Ir", "4f", 0.25, 0.25, 0.5], ["B", "4i", 0, 0.3341, 0]], "relaxed_in": "r²SCAN", "starting_structure": "a calculated one, made by putting other elements into a structure from the Materials Project or the Crystallography Open Database and relaxing it with the learned potential PET-OMat"}, "values": {"mean_charges_e": {"Sc": 1.59, "Rh": -0.4, "Ir": -0.67, "B": 0.08}, "mean_basin_volumes_Å3": {"Sc": 11.3, "Rh": 15.8, "Ir": 18.0, "B": 6.7}}, "ground_state": {"method": "r²SCAN", "program": "our DFT code", "energy_above_hull_meV_per_atom": 63, "magnetic_order": "antiferromagnetic", "kind_of_order_is_decided_in_this_method": false}, "notes_on_the_results": {"notes": ["The remaining notes are on the crystal's structure and ground state.", "The magnetic order is undecided, since the lowest states are too close to rank with confidence."]}, "run_times": {"this_property": ["Our DFT code, r²SCAN single point with Bader charges (12 atoms, 576 k-points, spin-polarised): 48 s on 16 vCPUs (AMD EPYC)."]}}